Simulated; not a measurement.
{"formula": "Pd5Pt6Al", "space_group": "Immm", "property": "electric field gradients and quadrupole couplings", "method": {"name": "r²SCAN", "program": "our DFT code", "known_error": "In our tests on 74 crystals, 83 quadrupole couplings of various elements lay typically 10% from the measured ones, and within 25% four times in five, though small ones can be far off."}, "notes": ["The gradients are for atoms at rest. Vzz is the tensor's principal value of largest size. A coupling is the size of eQVzz/h, for the isotope's tabulated quadrupole moment Q (Stone, IAEA, INDC(NDS)-0833, 2021). A site's number counts its element's sites in the structure's order. The gradients are calculated with harder PAW data than usual, which can change the gradients at elements other than Pt by about a tenth.", "Spin–orbit coupling is left out, which can move the gradients at and beside Pt. In our tests it moved some heavy elements' by next to nothing, and Bi's in Bi₂Se₃ by over half."], "caution": "Some of these results are doubtful; see the notes after them.", "structure": {"cell": {"a": 3.885, "b": 7.837, "c": 11.764}, "sites": [["Pd", "2a", 0, 0, 0], ["Pd", "4i", 0, 0, 0.3346], ["Pd", "4j", 0.5, 0, 0.1641], ["Pt", "4h", 0, 0.2405, 0.5], ["Pt", "8l", 0, 0.2541, 0.1649], ["Al", "2d", 0.5, 0, 0.5]], "relaxed_in": "r²SCAN", "starting_structure": "a calculated one from the Alexandria database"}, "values": {"sites": {"Pd1": {"Vzz_1e21_V_per_m2": -2.66, "asymmetry": 0.73, "isotope": "105Pd", "quadrupole_coupling_size_MHz": 42.5, "highest_NQR_line_MHz": 11.8}, "Pd2": {"Vzz_1e21_V_per_m2": 1.52, "asymmetry": 0.44, "isotope": "105Pd", "quadrupole_coupling_size_MHz": 24.3, "highest_NQR_line_MHz": 7.04}, "Pd3": {"Vzz_1e21_V_per_m2": 2.1, "asymmetry": 0.54, "isotope": "105Pd", "quadrupole_coupling_size_MHz": 33.5, "highest_NQR_line_MHz": 9.55}, "Al": {"Vzz_1e21_V_per_m2": -0.32, "asymmetry": 0.79, "isotope": "27Al", "quadrupole_coupling_size_MHz": 1.13, "highest_NQR_line_MHz": 0.31}}}, "ground_state": {"method": "r²SCAN", "program": "our DFT code", "energy_above_hull_meV_per_atom": 8, "magnetic_order": "none"}, "notes_on_the_results": {"notes": ["At Pt1, a coarser mesh of k-points changes the gradient by 7%.", "At Pt2, a coarser mesh of k-points changes the gradient by 23%.", "By Löwdin's projections, Pt1's d orbitals hold 8.99 electrons, and dxy + dx²−y² − (dxz + dyz)/2 − dz² is +0.04, with z along the axis of Vzz; Pt2's d orbitals hold 8.99 electrons, and dxy + dx²−y² − (dxz + dyz)/2 − dz² is −0.06, with z along the axis of Vzz. These counts move charge from anions to cations, so they compare only between sites with like neighbours, and to about 0.03 electron. A positive imbalance makes Vzz more positive, but uneven p orbitals, which aren't counted, often outweigh it.", "The gradient at Pd1, Pd2, Pd3, Pt1 and Pt2 is what is left of large parts that cancel. In our repeats of gradients over 0.3 × 10²¹ V/m² that passed our other checks, our DFT code's and VASP's sizes differed by over a quarter at 3 of 36 sites of Pd and 12 of 55 of Pt.", "At Pd1, Pd2, Pd3 and Al, a coarser mesh of k-points may change the gradient by up to a quarter, or by 0.04 × 10²¹ V/m² where it is small.", "Where the asymmetry is near 1, Vzz's sign and axis say little."]}, "run_times": {"this_property": ["Our DFT code, r²SCAN single point with electric field gradients, 2 runs (12 atoms, 800 eV cutoff): 29 s (1,080 k-points) and 31 s (540 k-points) on 16 vCPUs.", "Our DFT code, r²SCAN single point (12 atoms, 540 k-points): 20 s on 16 vCPUs (Intel Xeon).", "Together these used 21 vCPU-minutes."]}}